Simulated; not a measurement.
{"formula": "K3CdB5O10", "space_group": "P2_1/c", "property": "relaxed structure and ground state", "method": {"name": "rev-vdW-DF2", "program": "VASP 6.6.1", "in_general": "The crystal is relaxed with density functional theory in VASP, a plane-wave PAW code, using rev-vdW-DF2, a nonlocal van der Waals functional, with spin. DFT starts from a learned potential's guess (PET-MAD or PET-OMat) where that lies near the starting structure, and from the starting structure too where the guess goes far. A few collinear magnetic orders are tried wherever a moment survives, and the relaxation keeps the starting symmetry unless such an order lowers it. All this is at 0 K, for perfectly ordered crystals, without zero-point energy, spin–orbit coupling or a Hubbard U. VASP gives the energies, forces and stresses, and our own optimiser moves the atoms and the cell, with the stress corrected for the finite cutoff."}, "values": {"volume_Å3_per_atom": 13.69, "density_g_per_cm3": 2.83, "formation_energy_eV_per_atom": -2.343, "band_gap_eV": 3.8, "least_direct_gap_eV": 3.87, "magnetic_order": "none"}, "structure": {"cell": {"a": 7.526, "b": 19.012, "c": 8.376, "beta": 119.74}, "sites": [["K", "4e", 0.1191, 0.077, 0.1401], ["K", "4e", 0.1407, 0.0662, 0.6978], ["K", "4e", 0.2942, 0.7485, 0.0744], ["Cd", "4e", 0.3908, 0.5929, 0.3596], ["B", "4e", 0.0407, 0.1887, 0.3496], ["B", "4e", 0.2895, 0.2157, -0.0084], ["B", "4e", 0.347, 0.5729, 0.987], ["B", "4e", 0.3629, 0.5683, 0.6996], ["B", "4e", 0.4137, 0.1569, 0.5534], ["O", "4e", 0.0849, 0.2389, 0.8871], ["O", "4e", 0.1453, 0.6706, 0.2838], ["O", "4e", 0.1932, 0.1399, 0.4511], ["O", "4e", 0.2675, 0.5459, 0.0865], ["O", "4e", 0.2734, 0.5468, 0.8061], ["O", "4e", 0.3078, 0.5332, 0.5411], ["O", "4e", 0.3195, 0.1458, 0.0082], ["O", "4e", 0.4443, 0.2342, 0.5678], ["O", "4e", 0.4886, 0.6271, 0.0485], ["O", "4e", 0.4946, 0.6254, 0.7596]], "relaxed_in": "rev-vdW-DF2", "starting_structure": "a measured one from the Crystallography Open Database", "before_relaxation": {"space_group": "P2_1/c", "cell": {"a": 7.671, "b": 19.177, "c": 8.287, "beta": 120.98}, "sites": [["K", "4e", 0.1346, 0.0781, 0.1411], ["K", "4e", 0.1557, 0.0655, 0.7015], ["K", "4e", 0.2741, 0.7474, 0.0544], ["Cd", "4e", 0.3726, 0.5973, 0.3479], ["B", "4e", 0.0626, 0.1896, 0.3656], ["B", "4e", 0.309, 0.2165, 0.0004], ["B", "4e", 0.3367, 0.5742, 0.9767], ["B", "4e", 0.3502, 0.5694, 0.6865], ["B", "4e", 0.4313, 0.1584, 0.5632], ["O", "4e", 0.108, 0.2398, 0.8995], ["O", "4e", 0.1278, 0.6717, 0.2573], ["O", "4e", 0.213, 0.1415, 0.4584], ["O", "4e", 0.2631, 0.5475, 0.0768], ["O", "4e", 0.2666, 0.5473, 0.794], ["O", "4e", 0.2968, 0.5353, 0.5273], ["O", "4e", 0.3392, 0.1478, 0.0156], ["O", "4e", 0.4624, 0.2343, 0.5782], ["O", "4e", 0.4744, 0.6282, 0.0375], ["O", "4e", 0.4754, 0.6268, 0.7457]]}}, "measured": ["Measured at an unlisted temperature: a = 7.671 Å, b = 19.177 Å, c = 8.287 Å and β = 120.98° (Yu et al., Journal of Solid State Chemistry, 2011; COD 1563216). The relaxed volume is 0.4% smaller. In the measured cell, the relaxed fractional coordinates put every atom within 0.20 Å of its measured place."], "notes_on_the_results": {"notes": ["Relaxed K₃CdB₅O₁₀: space group P2_1/c, 76 atoms in the primitive cell, 13.69 Å³ per atom, 2.83 g/cm³", "Neighbours: K1 and K3 have 8 O (7 at 2.62 to 3.04 and 1 at 3.47 to 3.49 Å) [more O from 3.67 Å]. K2 has 7 O at 2.68 to 3.14 Å [2 more O at 3.66 to 3.76 Å]. Cd has 4 O at 2.14 to 2.22 Å [CdO₄, with angles of 93 to 122°]. B1, B2, B3 and B4 have 3 O at 1.33 to 1.42 Å. B5 has 4 O (2 at 1.48 and 2 at 1.49 Å). O1 has 2 B at 1.41 Å (120° apart) and 2 K at 3.04 and 3.49 Å. O2 and O6 have 1 B at 1.33 to 1.35 Å, 1 Cd at 2.20 to 2.22 Å (B–O–Cd 111 to 143°) and 3 K at 2.62 to 3.14 Å. O3, O8, O9 and O10 have 2 B at 1.38 to 1.49 Å (124 to 126° apart) and 2 K at 2.66 to 2.96 Å. O4 and O7 have 1 B at 1.34 to 1.35 Å, 1 Cd at 2.14 to 2.19 Å (B–O–Cd 114 to 126°) and 2 K at 2.62 to 2.83 Å. O5 has 2 B at 1.42 Å (121° apart) and 3 K (1 at 2.69, 1 at 3.12 and 1 at 3.47 Å). The shortest K–B distance is 2.99 Å, K–Cd 3.46 Å and K–K 3.62 Å.", "Formation energy: −2.343 eV per atom, from bcc K (space group Im-3m), hcp Cd (space group P6_3/mmc), α-rhombohedral B (space group R-3m) and O₂ molecules.", "Magnetism: no moments survive from a start with parallel spins.", "Band gap (rev-vdW-DF2): 3.80 eV, indirect, from a point near k = (0.33, 0, −0.4) to Γ. The least direct gap is 3.87 eV, at Γ. Here k is in the reciprocal axes of the conventional cell."]}, "run_times": {"this_calculation": ["The learned potential PET-MAD, first guess at the structure, which DFT may not use (76 atoms): 24 s on 4 vCPUs (Intel Xeon).", "VASP, rev-vdW-DF2 single point, 2 runs (76 atoms): 22 min (24 k-points) and 23 min (9 k-points, spin-polarised, light settings) on 32 vCPUs (AMD EPYC).", "The learned potential PET-OMat, finite-difference Hessian to precondition DFT's relaxation (76 atoms): 23 s on 4 vCPUs (Intel Xeon).", "VASP, rev-vdW-DF2 relaxation (76 atoms, 9 k-points, 6 steps): 50 min on 32 vCPUs (AMD EPYC).", "VASP, rev-vdW-DF2 single point with band energies (76 atoms, 10 k-points, bands at 58 k-points): 41 min on 32 vCPUs (AMD EPYC).", "Together these used 73 vCPU-hours."]}}